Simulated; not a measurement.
{"formula": "BiCrTiO6", "space_group": "P4_2nm", "property": "lattice thermal conductivity", "of": {"temperature_K": 300}, "method": {"name": "the phonons' Boltzmann equation with three-phonon, four-phonon and isotope scattering but none by spins, and wave-like tunnelling between branches, on forces from r²SCAN+U", "program": "The DFT code, phono3py 4.13 and FourPhonon 1.3, with our own scripts for the force constants", "known_error": "In our test of r²SCAN near 300 K on 44 crystals that are bonded in three dimensions, it lay typically 13% above single crystals' measured values and 50% above polycrystals', and one in ten was off by a factor of 2. None of those was a metal or a magnet, or held hydrogen."}, "notes": ["The crystal is taken as perfectly ordered, and any mixing of its elements on one kind of site, as in a solid solution, would usually lower the conductivity, and greatly if their masses differ widely.", "The conductivity is a mean over directions, for the perfect lattice as it is at 0 K, whether or not that survives to this temperature.", "The force constants were fitted to the forces in 78 randomly displaced supercells, with Born charges found by perturbation theory with PBEsol+U, on the crystal as relaxed in that, with a U of 2.8 eV on Cr.", "The forces are those of the antiferromagnetic state that was calculated, at 0 K. Heat that the spins carry is left out, and so is their scattering of phonons. That scattering would lower the lattice's part, above all where the spins are disordered. In our test at 300 K, MnF₂, MnO and MnTe, and NiO and Fe₂O₃ with a U, came out at 0.7 to 1.4 times their measured conductivities, but Cr₂O₃ at 3.4 times.", "The strongest bonds set the cubic forces' share, which says little of a loosely held atom.", "The carriers' medians are weighted by the heat that each mode carries, and that of the free path needn't be the product of the other two. These medians follow whichever modes still carry the heat, so more scattering can raise them.", "Branches are counted from the lowest at each wavevector.", "The phonons' mesh has 405 wavevectors, and a listed mode's share of the heat is that of all its equivalent wavevectors together. The modes nearest Γ also stand for the longer waves that the mesh misses, so their shares, and those of the lowest frequencies, depend on the mesh.", "Tunnelling between branches is in the conductivity, and is left out of the shares of the heat and of the medians.", "The heat capacity and the diffusivity too are the vibrations' alone.", "Wavevectors q are in the reciprocal axes of the conventional cell.", "The vibrations are calculated without spin–orbit coupling, which can shift them with such heavy atoms.", "The remaining notes are on the crystal's structure and ground state.", "In our tests on oxides, the gap in r²SCAN with a U missed measured ones by 0.5 eV on average, and was about as often too wide as too narrow.", "r²SCAN+U can choose the wrong magnetic order, or give one to a crystal that really has none."], "structure": {"cell": {"a": 4.688, "c": 9.299}, "sites": [["Bi", "2a", 0, 0, 0], ["Cr", "2a", 0, 0, 0.3331], ["Ti", "2a", 0, 0, 0.6646], ["O", "4c", 0.1829, 0.1829, 0.5024], ["O", "4c", 0.1995, 0.1995, 0.8241], ["O", "4c", 0.2002, 0.2002, 0.1754]], "relaxed_in": "r²SCAN+U (U = 1 eV on Cr and 1.4 eV on Ti)", "starting_structure": "a calculated one from the Alexandria database"}, "values": {"conductivity_W_per_m_K": 9.8, "conductivity_by_axis_W_per_m_K": {"a": 9.6, "b": 9.6, "c": 10}, "isotopically_pure_conductivity_W_per_m_K": 9.9, "conductivity_in_100_nm_grains_W_per_m_K": 5.8, "conductivity_by_axis_within_one_100_nm_grain_W_per_m_K": {"a": 5.8, "b": 5.8, "c": 5.6}, "frequency_below_which_heat_is_carried_in_100_nm_grains_cm-1": {"50%": 91, "90%": 269}, "percent_of_heat_by_the_lowest_three_branches_in_100_nm_grains": 55, "lattice_thermal_diffusivity_mm2_per_s": 3.6, "isochoric_heat_capacity_MJ_per_m3_K": 2.76, "heat_carriers": {"median_free_path_nm": 64, "median_speed_km_per_s": 3.4, "median_lifetime_ps": 17, "percent_of_heat_capacity_that_carries_half_the_heat": 0.65}, "frequency_below_which_heat_is_carried_cm-1": {"50%": 61, "90%": 202}, "percent_of_heat_by_frequency_cm-1": {"0 to 50": 32, "50 to 100": 42, "100 to 150": 12, "150 to 200": 4, "200 to 250": 3, "250 to 300": 4, "over 300": 3}, "percent_of_heat_by_branch": {"1": 31, "2": 19, "3": 21, "4": 4, "5": 9, "6": 2, "7 to 54": 15}, "modes_that_carry_the_most_heat": [{"branch": 3, "at": "q = (0, 0, 1/5)", "equivalent_wavevectors": 2, "frequency_cm-1": 57, "speed_km_per_s": 7.7, "lifetime_ps": 73, "percent_of_heat": 7.7}, {"branch": 1, "at": "q = (1/9, 0, 0)", "equivalent_wavevectors": 4, "frequency_cm-1": 30, "speed_km_per_s": 3.7, "lifetime_ps": 110, "percent_of_heat": 6.2}, {"branch": 3, "at": "q = (1/9, 0, 0)", "equivalent_wavevectors": 4, "frequency_cm-1": 47, "speed_km_per_s": 5.7, "lifetime_ps": 29, "percent_of_heat": 4.0}, {"branch": 1, "at": "q = (1/9, 0, 1/5)", "equivalent_wavevectors": 8, "frequency_cm-1": 38, "speed_km_per_s": 3.4, "lifetime_ps": 50, "percent_of_heat": 3.8}, {"branch": 2, "at": "q = (1/9, 1/9, 0)", "equivalent_wavevectors": 4, "frequency_cm-1": 42, "speed_km_per_s": 3.5, "lifetime_ps": 72, "percent_of_heat": 3.0}, {"branch": 1, "at": "q = (1/9, 1/9, 1/5)", "equivalent_wavevectors": 8, "frequency_cm-1": 37, "speed_km_per_s": 2.9, "lifetime_ps": 57, "percent_of_heat": 2.8}, {"branch": 2, "at": "q = (1/9, 0, 1/5)", "equivalent_wavevectors": 8, "frequency_cm-1": 49, "speed_km_per_s": 4.5, "lifetime_ps": 20, "percent_of_heat": 2.6}, {"branch": 1, "at": "q = (1/9, 1/9, 0)", "equivalent_wavevectors": 4, "frequency_cm-1": 27, "speed_km_per_s": 2.4, "lifetime_ps": 120, "percent_of_heat": 2.4}], "heat_capacity_weighted_anharmonic_linewidth_percent_of_frequency": 1.6, "cubic_forces_at_classical_thermal_displacements_percent_of_harmonic": 14, "four_phonon_percent_of_heat_carrying_phonons_scattering": 4, "tunnelling_percent_of_conductivity": 4}, "ground_state": {"method": "r²SCAN+U", "program": "dft", "energy_above_hull_meV_per_atom": 96, "magnetic_order": "antiferromagnetic"}, "notes_on_the_results": {"notes": ["The conductivity would be 4% higher without four-phonon scattering, and unchanged in the relaxation-time approximation.", "Our own correction for the longest sound waves, which phono3py's mesh samples poorly, gives 16% of the conductivity.", "The grains' walls are taken to scatter every phonon. The conductivity in grains includes 0.44 W/(m K) of tunnelling, which was calculated again with the walls' scattering added to the modes' widths. The values by axis within one grain include tunnelling.", "Tunnelling isn't calculated again for the mean values without four-phonon scattering and with one isotope of each element, but is held at 0.44 W/(m K).", "By the fitted force constants, the lowest optical mode at Γ is 75 cm⁻¹, moving the atoms mostly perpendicular to c, with 80% of its kinetic energy on Bi and 15% on Ti; and the lowest mode of the waves that double the cell, at Z, is 57 cm⁻¹, moving the atoms mostly perpendicular to c, with 71% of its kinetic energy on Bi, 12% on O and 10% on Ti. A mode can be low because its atoms are heavy, so these shares needn't show which atom is held most loosely.", "A separate calculation of its harmonic spectrum, by frozen waves, found no imaginary mode at its own wavevectors."]}, "run_times": {"this_property": ["Drawing of randomly displaced supercells: 2 s on 4 vCPUs (AMD EPYC).", "r²SCAN+U single point, 82 runs (spin-polarised): from 15 s (54 atoms, 12 k-points) to 2.3 min (90 atoms, 3×3×3 k-mesh) on 16 vCPUs (AMD EPYC), summing to 55 min.", "PBEsol+U single point, 8 runs (18 atoms, spin-polarised): from 12 s (32 k-points, light settings) to 39 s (192 k-points) on 4 vCPUs (AMD EPYC), summing to 2.5 min.", "PBEsol+U single point (18 atoms, 256 k-points, spin-polarised): 19 s on 16 vCPUs (AMD EPYC).", "PBEsol+U relaxation (18 atoms, 100 k-points, spin-polarised, 6 steps): 16 s on 16 vCPUs (AMD EPYC).", "PBEsol+U search for the lowest filling of the orbitals (18 atoms, 18 k-points, spin-polarised, light settings): 12 s on 4 vCPUs (AMD EPYC).", "PBEsol+U single point with band energies (18 atoms, 192 k-points, bands at 103 k-points, spin-polarised): 27 s on 16 vCPUs (AMD EPYC).", "PBEsol+U single point with band energies (18 atoms, 192 k-points, bands at 4 k-points, spin-polarised): 31 s on 4 vCPUs (AMD EPYC).", "PBEsol+U DFPT permittivity and Born charges with their ground state (18 atoms, 192 k-points, further k-points of its own for the field's response, spin-polarised): 96 s on 16 vCPUs (AMD EPYC).", "phono3py and FourPhonon, phonon Boltzmann transport with three-phonon scattering and randomly sampled four-phonon processes, after a fit of force constants to given forces (18 atoms, 405 three-phonon q-points): 3.2 min on 16 vCPUs (AMD EPYC).", "Together these used 16 vCPU-hours."]}}